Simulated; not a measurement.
{"property": "core-level binding energies and their shifts (XPS)", "surface": "hydroxylated monoclinic HfO₂(-111), with 2.3 terminal OH, 2.3 bridging OH and 2.3 H₂O per nm²", "species": "Hacac (acetylacetone (enol)), adsorbed whole. 1 of its O is bonded to 1 Hf of the surface. It donates 1 hydrogen bond and accepts 1 hydrogen bond.", "structure_from": "r²SCAN+rVV10 in our DFT code relaxed it, after a search with a learned potential. It's the lowest structure found in which the adsorbate stays whole, but the search also met a lower product of a reaction. In that functional it lies at -1.25 eV from the clean slab and the free adsorbate.", "series": ["Core levels after adsorption of Hacac on monoclinic HfO₂(-111), changing how the surface is ended"], "slab": "The slab was cut from the bulk crystal, with 3 trilayers, of which the lowest is held. Water was partly split on it, at places that were sought with the learned potential PET-MAD and ranked in r²SCAN+rVV10. Its back has the same ending, which is held too. Here its cell has 32 H, 86 O, 36 Hf and 5 C in all, on 1.31 nm², which makes 0.76 of the added species per nm².", "definition": "A binding energy is the energy that takes one electron out of that atom's core shell, with the other electrons relaxed and the nuclei held, as in the main line of an X-ray photoelectron spectrum (XPS). It counts from the clean face's vacuum level, with the substrate's own lines held where they are on the clean face, as spectra are aligned in practice. A measured spectrum counts from the sample's Fermi level, and so lies several eV lower, so it's the distances between the lines here, the substrate's included, that compare with one. A shift is this line less the other, so that a positive one is a higher binding energy. Its initial-state part is the change in the depth of the shell's Kohn–Sham level without a hole, and its final-state part is the rest, which is negative where the hole is better screened. Satellites, multiplets and vibrations are left out.", "method": "Plane-wave PAW DFT in VASP 6.6.1, in r²SCAN, HSE06 and PBEsol, all on that one structure, with a cutoff of 450 eV, real-space projectors, Gaussian smearing of 0.05 eV, the Γ point, and the Coulomb kernel cut off across the vacuum. The PAW files are H, O, Hf_sv_GW and C. Each energy is the difference of two self-consistent total energies, with and without the hole (ΔSCF). The hole is spherical and has no spin, and the rest of the core is frozen. The runs have no spin. The electron leaves the slab. Our own classical correction turns the thin slab, with a hole in every cell, into a thick solid with one hole. It treats the hole as a charge in a layered dielectric (after Komsa and Pasquarello, Phys. Rev. Lett. 110, 095505, 2013), whose permittivity is the slab's own answer to a field in r²SCAN. With a hole the bands' fillings are held, with few or no empty bands, so VASP's warnings of too few bands and of their order are expected. The energy is minimised until a step gains under 3 meV, or for at most 16 steps (twice, if those still gain over 30), in PBEsol from the ground state's orbitals, and then in each other functional from the last one's. That aims at the state which grows out of the ground state, though where the hole pulls an empty level down, electrons can drift into it. Charges are Bader's, from critic2, and count the hole's own. They're only a rough guide to a shift, since a hole makes its atom's basin swell, and the border between two atoms of one element moves easily. So a species' gain of Bader electrons overstates what the hole draws from the slab, most of all where its atom is bonded to the surface. A bond here is a distance within about 0.4 Å of the sum of two covalent radii.", "scale": "The calculation gives only differences, so each functional is made to match one measured line of each element, which no shift depends on: O 1s at 539.9 eV in H2O gas (as given by Ozaki et al., 2016); C 1s at 290.84 eV in CH4 gas (as given by Wang and Chong, 2025); Hf 4f7/2 at 14.2 eV from the Fermi level in hafnium (as given by the X-Ray Data Booklet), with HSE06 made to match r²SCAN on HfCl4 gas instead. ", "known_errors": "Our lab check was on OH, water and small molecules on oxides, half of them on TiO₂. r²SCAN missed 14 measured shifts between two lines of one element in one sample by 0.30 eV on average, or 11% of their mean size (HSE06 by 0.31 eV and PBEsol by 0.29 eV), and by 1.1 at most, and had the right sign in 14 of the 14 of 0.2 eV or more. It missed 4 distances between lines of unlike elements by 0.34 eV on average, or 0.16% (HSE06 by 0.26 eV and PBEsol by 0.53 eV), and by 0.5 at most. That met our own marks. It had no case like this one, with such a species on this sort of substrate, so these values' errors may be larger. A transition metal's own line in a compound is less sure: r²SCAN missed 6 measured shifts of Ti, Cr, Fe and Co between gases by 0.45 eV on average, or 18% (HSE06 by 0.30 eV). The scale of Hf is set in a metallic crystal, and carries over to other materials less well. On such scales r²SCAN's binding energies of gases were off from measurements by -0.1 to +0.1 eV for Sn, -1.2 to -0.3 eV for Ti, -1.1 to -0.3 eV for Cr, +0.3 to +0.4 eV for Fe and +0.2 to +0.9 eV for Co (at most 0.3%), and no other element was tested. A distance between such a line and another element's has that error too, and shifts between like compounds should be surer. On the molecules by which we chose the PAW files, r²SCAN's shifts differed on average from those of all-electron PySCF, whose whole core relaxes, by 0.03 eV for O (2%; 8 molecules; 0.05 eV in the final-state part alone), 0.05 eV for C (1%; 10 molecules; 0.03 eV in the final-state part alone) and 0.04 eV for Hf (2%; 3 molecules; 0.25 eV in the final-state part alone). In tests on a few insulators and semiconductors, a line moved by 0.03 eV on average and 0.16 at most with the holes twice as far apart, at the same coverage (21 holes, in PBEsol); by 0.03 eV on average and 0.10 at most with a thicker slab (9 holes, in PBEsol); by 0.01 eV on average and 0.08 at most with a finer k-mesh (15 holes, in PBEsol); by 0.03 eV on average and 0.13 at most with a cutoff of 600 eV and exact projectors (9 holes, in r²SCAN). Between our thin slabs of one compound, the distance of the substrate's own lines from each other varies by up to about 0.4 eV (0.7 in SrTiO₃). No shift of a surface species from a free molecule was checked against measurements, and such a one also has the error of the face's vacuum level. The lines are for this coverage, and include the field of the species in the other cells. In three PBEsol tests outside metals, a quarter of the coverage moved a line by 0.14 to 0.37 eV, or 14 to 27% of the species' change to the vacuum level. A line also depends on its structure: bonds 0.02 Å shorter moved one molecule's Hf 4f by 0.22 eV.", "substrate": {"about": "Its own lines are of a hole on one atom near the clean slab's middle, which is only 5 Å under its outermost atoms, moved by their initial-state shifts to the mean of that element's atoms there.", "binding_energy_eV": {"Hf 4f7/2": {"r²SCAN": 20.85, "HSE06": 20.83, "PBEsol": 20.5}, "O 1s": {"r²SCAN": 534.74, "HSE06": 534.72, "PBEsol": 534.89}}, "standard_deviation_of_those_atoms'_levels_in_r²SCAN_eV": {"Hf": 0.04, "O": 0.27}, "electronic_permittivity_in_the_slab's_middle_in_r²SCAN": 4.5, "change_of_the_vacuum_level_from_the_clean_face's_in_r²SCAN_eV": -1.09}, "lines": [{"line": "O 1s", "atom": "O1", "which_is": "O in Hacac, bonded to C, and to Hf of the surface", "atoms_like_it_with_itself": 1, "bond_lengths_ang": {"C": [1.26], "surface Hf": [2.24]}, "hydrogen_bonds": ["accepted from O, 1.77 Å from the H"], "height_over_the_clean_face's_outermost_heavy_atom_ang": 0.3, "binding_energy_eV": {"r²SCAN": 537.4, "HSE06": 537.4, "PBEsol": 537.42}, "shifts": [{"from": "the substrate's own line", "eV": {"r²SCAN": 2.66, "HSE06": 2.67, "PBEsol": 2.54}, "initial-state_part_in_r²SCAN_eV": 1.88, "final-state_part_in_r²SCAN_eV": 0.78}, {"from": "free Hacac's O bonded to C", "eV": {"r²SCAN": 0.19, "HSE06": 0.21, "PBEsol": 0.09}, "initial-state_part_in_r²SCAN_eV": 1.43, "final-state_part_in_r²SCAN_eV": -1.24}], "in_r²SCAN": {"bader_charge_without_and_with_the_hole_e": [-1.25, -0.76], "species'_gain_of_bader_electrons_with_the_hole": 0.14, "correction_for_the_hole's_images_already_included_eV": 2.84}}, {"line": "C 1s", "atom": "C2", "which_is": "C in Hacac, bonded to O and 2 C", "atoms_like_it_with_itself": 2, "bond_lengths_ang": {"O": [1.26], "C": [1.42, 1.49]}, "height_over_the_clean_face's_outermost_heavy_atom_ang": 1.3, "doubt": "Its energy was slow to settle, probably as electrons drifted into a level that the hole pulls down. So every functional's value may include some or all of that transfer, and a measured line may be split, or lie higher. ", "binding_energy_eV": {"r²SCAN": 292.78, "HSE06": 293.17, "PBEsol": 292.68}, "shifts": [{"from": "free Hacac's C bonded to O and 2 C (the mean of 2 such atoms, at 292.87 eV in r²SCAN)", "eV": {"r²SCAN": -0.09, "HSE06": 0.12, "PBEsol": -0.18}, "initial-state_part_in_r²SCAN_eV": 1.36, "final-state_part_in_r²SCAN_eV": -1.45}], "in_r²SCAN": {"bader_charge_without_and_with_the_hole_e": [0.79, -0.31], "species'_gain_of_bader_electrons_with_the_hole": 0.31, "range_of_the_like_atoms'_initial-state_shifts_from_this_one_eV": [0.0, 0.09], "correction_for_the_hole's_images_already_included_eV": 2.81}}, {"line": "O 1s", "atom": "O3", "which_is": "O in Hacac, bonded to H and C", "atoms_like_it_with_itself": 1, "bond_lengths_ang": {"H": [1.0], "C": [1.32]}, "hydrogen_bonds": ["accepted from O, 1.90 Å from the H", "donated to O, 1.98 Å from the H", "donated to O, 1.77 Å from the H"], "height_over_the_clean_face's_outermost_heavy_atom_ang": 1.5, "binding_energy_eV": {"r²SCAN": 539.18, "HSE06": 539.2, "PBEsol": 539.1}, "shifts": [{"from": "the substrate's own line", "eV": {"r²SCAN": 4.44, "HSE06": 4.47, "PBEsol": 4.22}, "initial-state_part_in_r²SCAN_eV": 3.11, "final-state_part_in_r²SCAN_eV": 1.33}, {"from": "free Hacac's O bonded to H and C", "eV": {"r²SCAN": 0.49, "HSE06": 0.53, "PBEsol": 0.38}, "initial-state_part_in_r²SCAN_eV": 1.59, "final-state_part_in_r²SCAN_eV": -1.1}], "in_r²SCAN": {"bader_charge_without_and_with_the_hole_e": [-1.23, -0.79], "species'_gain_of_bader_electrons_with_the_hole": 0.14, "correction_for_the_hole's_images_already_included_eV": 2.92}}, {"line": "C 1s", "atom": "C4", "which_is": "C in Hacac, bonded to 3 H and C", "atoms_like_it_with_itself": 1, "bond_lengths_ang": {"H": [1.09, 1.09, 1.09], "C": [1.49]}, "height_over_the_clean_face's_outermost_heavy_atom_ang": 1.4, "binding_energy_eV": {"r²SCAN": 290.38, "HSE06": 290.47, "PBEsol": 290.29}, "shifts": [{"from": "free Hacac's C bonded to 3 H and C (the one at 290.88 eV in r²SCAN, 1.50 Å from its heavy neighbour)", "eV": {"r²SCAN": -0.5, "HSE06": -0.47, "PBEsol": -0.59}, "initial-state_part_in_r²SCAN_eV": 0.67, "final-state_part_in_r²SCAN_eV": -1.17}], "in_r²SCAN": {"bader_charge_without_and_with_the_hole_e": [0.02, -1.15], "species'_gain_of_bader_electrons_with_the_hole": 0.1, "correction_for_the_hole's_images_already_included_eV": 2.89}}, {"line": "C 1s", "atom": "C5", "which_is": "C in Hacac, bonded to 3 H and C", "atoms_like_it_with_itself": 1, "bond_lengths_ang": {"H": [1.09, 1.09, 1.09], "C": [1.48]}, "height_over_the_clean_face's_outermost_heavy_atom_ang": 3.6, "binding_energy_eV": {"r²SCAN": 291.46, "HSE06": 291.53, "PBEsol": 291.36}, "shifts": [{"from": "free Hacac's C bonded to 3 H and C (the one at 291.21 eV in r²SCAN, 1.49 Å from its heavy neighbour)", "eV": {"r²SCAN": 0.25, "HSE06": 0.29, "PBEsol": 0.16}, "initial-state_part_in_r²SCAN_eV": 1.08, "final-state_part_in_r²SCAN_eV": -0.83}], "in_r²SCAN": {"bader_charge_without_and_with_the_hole_e": [0.04, -1.12], "species'_gain_of_bader_electrons_with_the_hole": 0.09, "correction_for_the_hole's_images_already_included_eV": 3.19}}, {"line": "C 1s", "atom": "C6", "which_is": "C in Hacac, bonded to H and 2 C", "atoms_like_it_with_itself": 1, "bond_lengths_ang": {"H": [1.08], "C": [1.37, 1.42]}, "height_over_the_clean_face's_outermost_heavy_atom_ang": 2.4, "binding_energy_eV": {"r²SCAN": 290.37, "HSE06": 290.45, "PBEsol": 290.38}, "shifts": [{"from": "free Hacac's C bonded to H and 2 C", "eV": {"r²SCAN": 0.23, "HSE06": 0.29, "PBEsol": 0.14}, "initial-state_part_in_r²SCAN_eV": 1.29, "final-state_part_in_r²SCAN_eV": -1.06}], "in_r²SCAN": {"bader_charge_without_and_with_the_hole_e": [0.19, -1.26], "species'_gain_of_bader_electrons_with_the_hole": 0.12, "correction_for_the_hole's_images_already_included_eV": 3.0}}, {"line": "Hf 4f7/2", "atom": "Hf7", "which_is": "surface Hf bonded to 6 O, and to O of the species", "atoms_like_it_with_itself": 1, "bond_lengths_ang": {"O": [2.04, 2.06, 2.13, 2.19, 2.2, 2.22], "species O": [2.24]}, "height_over_the_clean_face's_outermost_heavy_atom_ang": -2.0, "binding_energy_eV": {"r²SCAN": 21.13, "HSE06": 21.13, "PBEsol": 20.76}, "shifts": [{"from": "the substrate's own line", "eV": {"r²SCAN": 0.27, "HSE06": 0.3, "PBEsol": 0.26}, "initial-state_part_in_r²SCAN_eV": 0.18, "final-state_part_in_r²SCAN_eV": 0.09}], "in_r²SCAN": {"bader_charge_without_and_with_the_hole_e": [2.68, 2.84], "correction_for_the_hole's_images_already_included_eV": 2.46}}], "agreement_of_the_functionals": {"shifts_whose_sign_they_agree_on": 7, "shifts_whose_sign_they_disagree_on": 1, "other_shifts_within_0.1_eV_of_zero_in_one_or_more": 1, "their_mean_span": "0.15 eV, or 15% of the shifts' mean size"}, "clean_face's_top_atoms'_binding_energies_in_r²SCAN_eV": ["O bonded to 2 H and Hf, 0.0 Å deep: 537.98", "Hf bonded to 6 O, 2.1 Å deep: 21.13", "O bonded to H and Hf, 0.3 Å deep: 535.97", "O bonded to H and 2 Hf, 1.0 Å deep: 536.33", "Hf bonded to 7 O, 2.6 Å deep: 21.05", "O bonded to 3 Hf, 1.7 Å deep: 534.41", "O bonded to 4 Hf, 3.0 Å deep: 535.10", "O bonded to 3 Hf, 2.3 Å deep: 534.28"], "structure": {"about": "In Å, with z along the outward normal. The atoms with lines are numbered, and the rest of the species and the slab's nearest atoms follow.", "cell_ang": [[11.87, 0.0, 0.0], [-4.945, 11.033, 0.0], [0.0, 0.0, 26.0]], "atoms": ["O1 0.00 0.00 0.00", "C2 -0.66 0.25 1.04", "O3 1.23 -1.93 1.20", "C4 -1.60 1.40 1.09", "C5 0.51 -2.61 3.31", "C6 -0.50 -0.61 2.17", "Hf7 0.28 -0.01 -2.22", "C 0.39 -1.65 2.18", "H -2.05 1.52 2.07", "H -2.38 1.27 0.34", "H -1.05 2.30 0.80", "H -1.10 -0.44 3.05", "H 1.53 -2.62 3.68", "H -0.18 -2.37 4.12", "H 0.30 -3.62 2.94", "H 1.14 -1.28 0.44", "H 0.75 -3.42 0.12", "O 2.09 -0.87 -1.25", "O 1.56 1.55 -2.52", "O 1.30 -0.93 -3.75", "O -1.45 0.00 -3.45", "O -0.66 -1.98 -1.96", "O -0.84 1.84 -1.84", "H 2.58 -0.11 -0.87", "O -3.65 2.80 -1.24", "H -4.82 0.66 -0.22", "O 1.11 3.37 -0.26", "H -3.14 3.54 -0.86", "H -2.17 -1.78 -0.05", "O 0.41 -4.25 -0.24", "H -4.31 -0.82 -0.21", "H 1.91 2.75 -0.24", "O -2.99 -1.74 -0.55", "O -5.14 -0.25 -0.26", "H 3.37 -5.69 -0.08", "H 1.22 -4.85 -0.26", "Hf -2.57 1.84 -2.93", "H 1.49 4.26 -0.19", "Hf -2.69 -1.58 -2.62", "O -3.80 0.28 -2.56"]}, "run_times": ["the ground state of a slab in VASP, in PBEsol and then r²SCAN and then HSE06, with its answer to a field (159 atoms): 4,153 s on 16 vCPUs (AMD EPYC).", "a core hole of a slab in VASP, in PBEsol and then r²SCAN and then HSE06, 7 runs (159 atoms): 2,620 to 3,464 s each on 16 vCPUs (AMD EPYC)."]}